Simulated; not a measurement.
{"material": "Pb(001) on TaSi₂(11−21) (C40 structure)", "family": "metal films on silicides and a germanide", "design": {"metal": "Pb(001)", "substrate": "TaSi2(11-21)"}, "interface": "Pb(001) on TaSi₂(11−21) (C40 structure)", "metal_structure": "fcc", "model": "A clean film on a clean face, at 0 K. It is strained to a common cell with at least six of its atoms to a layer, and never to a smaller one or a multiple of that, even where the two lattices match, so it usually meets the face at many different sites. The work of adhesion is the work to part them, or twice the metal's surface energy if that is less. The contact angle follows from it by the Young–Dupré equation.", "method": "r²SCAN+rVV10 with PAW at 450 eV, in the DFT code. The learned potential PET-MAD searched for the face's reconstruction and the film's placing, and DFT relaxed the lowest that it found, with the ceramic's lower half held and the film's outer layers rigid. There is no dipole correction. Each material's crystal and surface energy, and an insulator's band edges, were calculated once beforehand, and aren't among this design's timed runs.", "check_against_measurements": {"summary": "No measurement of wetting was found for these crystals, so the values are unchecked. On insulating oxides and halides, the same method's changes were 0.73 J/m² off, against 0.84 for predicting none.", "properties": {}}, "known_limit": "The work to part is the strained film's, while the metal's surface energy is the unstrained one. The contact angle, the cap on the work of adhesion and any interface energy therefore mix the two, and may be biased where the strain changes the film's area by over 5%, as it does in this cell. The size of that bias wasn't calculated.", "warnings": ["To fit the cell, the film is strained by over 7% in one direction, far more than a thick film would hold. The work to part is that strained film's, while the metal's surface energy, which sets the contact angle and caps the work of adhesion, is the unstrained one."], "caution": "Some of these results are doubtful; see the notes after them.", "work_of_adhesion_J_per_m2": 0.93, "work_to_part_J_per_m2": 1.4, "work_to_part_before_sides_relax_J_per_m2": 1.71, "work_to_part_by_PET_MAD_J_per_m2": 1.1, "given_back_as_sides_relax_J_per_m2": {"film": 0.23, "ceramic": 0.08}, "contact_angle_degrees": 0, "metal_surface_energy_J_per_m2": 0.47, "ceramic_surface_energy_mean_of_both_faces_J_per_m2": 2.35, "first_layer_above_highest_ceramic_atom_angstrom": 2.33, "first_layer_to_nearest_ceramic_atom": {"Pb–Si": {"least_angstrom": 2.75, "mean_angstrom": 3.07, "film_atoms": 10, "film_atoms_near_the_least": 6, "near_means_within_angstrom": 0.35}, "Pb–Ta": {"least_angstrom": 2.96, "mean_angstrom": 3.21, "film_atoms": 10, "film_atoms_near_the_least": 6, "near_means_within_angstrom": 0.35}}, "in_the_top_angstrom_of_a_cell_of_the_bare_face": "6 Si and 3 Ta", "area_angstrom2": 115.2, "film_principal_strains": [0.0356, -0.0936], "angle_as_laid_between_film_shortest_in_plane_bond_and_face_shortest_repeat_degrees": 0.0, "k_mesh": [3, 2, 1], "crystals": ["TaSi₂ is indexed in P6422, with a = 4.767 Å, c = 6.556 Å, as DFT relaxed it. It started from the Crystallography Open Database's entry 1532207, which PET-MAD relaxed first."], "structure_relaxed_by_PET_MAD": {"cell_angstrom": [[3.901, 7.105, 0.0], [-12.31, 7.105, 0.0], [0.0, 0.0, 28.917]], "elements": ["Si", "Si", "Ta", "Ta", "Si", "Si", "Ta", "Ta", "Si", "Si", "Si", "Si", "Si", "Si", "Ta", "Ta", "Si", "Si", "Si", "Si", "Ta", "Ta", "Si", "Si", "Ta", "Ta", "Si", "Si", "Si", "Si", "Si", "Si", "Ta", "Ta", "Si", "Si", "Si", "Si", "Ta", "Ta", "Si", "Si", "Ta", "Ta", "Si", "Si", "Si", "Si", "Si", "Si", "Ta", "Ta", "Si", "Si", "Si", "Si", "Ta", "Ta", "Si", "Si", "Ta", "Ta", "Si", "Si", "Si", "Si", "Si", "Si", "Ta", "Ta", "Si", "Si", "Pb", "Pb", "Pb", "Pb", "Pb", "Pb", "Pb", "Pb", "Pb", "Pb", "Pb", "Pb", "Pb", "Pb", "Pb", "Pb", "Pb", "Pb", "Pb", "Pb", "Pb", "Pb", "Pb", "Pb", "Pb", "Pb", "Pb", "Pb", "Pb", "Pb", "Pb", "Pb", "Pb", "Pb", "Pb", "Pb", "Pb", "Pb", "Pb", "Pb"], "positions_angstrom": [[-1.431, 4.74, 5.5], [-5.636, 11.846, 5.5], [0.03, 2.428, 5.718], [-4.174, 9.533, 5.718], [-2.752, 7.267, 5.658], [-10.857, 7.267, 5.658], [1.06, 5.326, 5.982], [-7.045, 5.326, 5.982], [-0.209, 7.623, 5.812], [-8.314, 7.623, 5.812], [-1.706, 10.234, 5.872], [-9.812, 10.234, 5.872], [-2.431, 2.537, 6.167], [-6.636, 9.642, 6.167], [-3.832, 4.926, 6.389], [-8.036, 12.031, 6.389], [2.894, 7.203, 6.205], [-5.212, 7.203, 6.205], [-2.771, 8.687, 7.733], [-10.876, 8.687, 7.733], [-1.391, 6.362, 7.795], [-9.496, 6.362, 7.795], [-0.016, 4.035, 7.862], [-4.221, 11.14, 7.862], [-0.276, 9.378, 8.046], [-8.382, 9.378, 8.046], [1.133, 6.946, 8.087], [-6.973, 6.946, 8.087], [2.431, 4.708, 8.165], [-5.674, 4.708, 8.165], [-3.903, 6.522, 8.469], [-8.108, 13.627, 8.469], [-1.067, 1.767, 8.523], [-5.271, 8.872, 8.523], [-2.434, 4.117, 8.577], [-6.639, 11.222, 8.577], [-0.004, 5.585, 9.977], [-8.086, 5.556, 9.97], [1.413, 3.22, 10.033], [-2.79, 10.314, 10.026], [-1.386, 8.025, 10.074], [-9.484, 8.013, 10.021], [2.467, 6.236, 10.424], [-5.629, 6.227, 10.437], [-4.194, 3.807, 10.409], [-8.41, 10.939, 10.406], [1.04, 8.675, 10.363], [-7.063, 8.686, 10.351], [-1.082, 3.388, 10.695], [-5.286, 10.492, 10.705], [-2.492, 5.735, 10.784], [-6.675, 12.833, 10.736], [0.374, 0.963, 10.78], [-3.86, 8.078, 10.83], [-1.367, 9.534, 12.276], [-9.442, 9.438, 12.172], [0.014, 7.213, 12.229], [-8.109, 7.179, 12.164], [1.365, 4.861, 12.284], [-6.683, 4.812, 12.322], [-2.769, 3.098, 12.598], [-7.024, 10.255, 12.596], [-4.238, 5.305, 12.75], [-8.423, 12.56, 12.662], [2.502, 7.879, 12.562], [-5.71, 7.917, 12.594], [-2.536, 7.417, 12.865], [-10.676, 7.367, 12.847], [0.384, 2.592, 12.903], [-3.897, 9.687, 12.952], [-0.996, 4.946, 12.969], [-5.198, 12.072, 12.961], [-3.807, 14.144, 15.147], [-3.003, 10.687, 15.603], [-0.438, 14.237, 15.095], [-7.109, 14.648, 15.591], [-2.336, 17.513, 15.494], [-9.142, 17.529, 15.604], [-10.249, 13.956, 15.226], [-5.623, 17.861, 14.79], [-12.281, 17.167, 15.351], [-9.508, 20.964, 15.41], [-1.71, 15.646, 18.206], [-2.03, 12.242, 18.268], [-2.378, 8.636, 18.198], [-4.903, 15.998, 17.824], [-5.236, 12.5, 17.862], [-7.801, 19.377, 18.181], [-8.124, 15.851, 18.454], [-8.458, 12.278, 18.106], [-11.131, 19.228, 18.047], [-11.38, 15.694, 18.093], [-3.307, 14.044, 20.94], [-3.636, 10.491, 20.94], [-0.065, 14.044, 20.94], [-6.549, 14.044, 20.94], [-2.978, 17.596, 20.94], [-9.462, 17.596, 20.94], [-9.791, 14.044, 20.94], [-6.22, 17.596, 20.94], [-12.704, 17.596, 20.94], [-9.132, 21.149, 20.94], [-1.521, 15.82, 23.417], [-1.85, 12.268, 23.417], [-2.179, 8.715, 23.417], [-4.763, 15.82, 23.417], [-5.092, 12.268, 23.417], [-7.676, 19.373, 23.417], [-8.005, 15.82, 23.417], [-8.334, 12.268, 23.417], [-10.918, 19.373, 23.417], [-11.247, 15.82, 23.417]]}, "structure_relaxed_by_DFT": {"cell_angstrom": [[3.901, 7.105, 0.0], [-12.31, 7.105, 0.0], [0.0, 0.0, 28.917]], "elements": ["Si", "Si", "Ta", "Ta", "Si", "Si", "Ta", "Ta", "Si", "Si", "Si", "Si", "Si", "Si", "Ta", "Ta", "Si", "Si", "Si", "Si", "Ta", "Ta", "Si", "Si", "Ta", "Ta", "Si", "Si", "Si", "Si", "Si", "Si", "Ta", "Ta", "Si", "Si", "Si", "Si", "Ta", "Ta", "Si", "Si", "Ta", "Ta", "Si", "Si", "Si", "Si", "Si", "Si", "Ta", "Ta", "Si", "Si", "Si", "Si", "Ta", "Ta", "Si", "Si", "Ta", "Ta", "Si", "Si", "Si", "Si", "Si", "Si", "Ta", "Ta", "Si", "Si", "Pb", "Pb", "Pb", "Pb", "Pb", "Pb", "Pb", "Pb", "Pb", "Pb", "Pb", "Pb", "Pb", "Pb", "Pb", "Pb", "Pb", "Pb", "Pb", "Pb", "Pb", "Pb", "Pb", "Pb", "Pb", "Pb", "Pb", "Pb", "Pb", "Pb", "Pb", "Pb", "Pb", "Pb", "Pb", "Pb", "Pb", "Pb", "Pb", "Pb"], "positions_angstrom": [[-1.431, 4.74, 5.5], [-5.636, 11.846, 5.5], [0.03, 2.428, 5.718], [-4.174, 9.533, 5.718], [-2.752, 7.267, 5.658], [-10.857, 7.267, 5.658], [1.06, 5.326, 5.982], [-7.045, 5.326, 5.982], [-0.209, 7.623, 5.812], [-8.314, 7.623, 5.812], [-1.706, 10.234, 5.872], [-9.812, 10.234, 5.872], [-2.431, 2.537, 6.167], [-6.636, 9.642, 6.167], [-3.832, 4.926, 6.389], [-8.036, 12.031, 6.389], [2.894, 7.203, 6.205], [-5.212, 7.203, 6.205], [-2.771, 8.687, 7.733], [-10.876, 8.687, 7.733], [-1.391, 6.362, 7.795], [-9.496, 6.362, 7.795], [-0.016, 4.035, 7.862], [-4.221, 11.14, 7.862], [-0.276, 9.378, 8.046], [-8.382, 9.378, 8.046], [1.133, 6.946, 8.087], [-6.973, 6.946, 8.087], [2.431, 4.708, 8.165], [-5.674, 4.708, 8.165], [-3.903, 6.522, 8.469], [-8.108, 13.627, 8.469], [-1.067, 1.767, 8.523], [-5.271, 8.872, 8.523], [-2.434, 4.117, 8.577], [-6.639, 11.222, 8.577], [0.002, 5.576, 9.984], [-8.088, 5.554, 9.972], [1.416, 3.222, 10.038], [-2.792, 10.319, 10.04], [-1.373, 8.013, 10.077], [-9.476, 8.002, 10.028], [2.47, 6.237, 10.446], [-5.634, 6.222, 10.464], [-4.182, 3.808, 10.43], [-8.398, 10.934, 10.424], [1.048, 8.684, 10.384], [-7.058, 8.702, 10.375], [-1.073, 3.392, 10.691], [-5.287, 10.496, 10.709], [-2.472, 5.728, 10.804], [-6.661, 12.831, 10.766], [0.374, 0.967, 10.798], [-3.852, 8.073, 10.834], [-1.356, 9.533, 12.291], [-9.447, 9.43, 12.186], [0.014, 7.205, 12.219], [-8.109, 7.158, 12.141], [1.362, 4.848, 12.301], [-6.682, 4.791, 12.348], [-2.74, 3.083, 12.592], [-7.005, 10.252, 12.604], [-4.215, 5.306, 12.794], [-8.441, 12.592, 12.691], [2.512, 7.838, 12.613], [-5.704, 7.911, 12.618], [-2.536, 7.437, 12.867], [-10.646, 7.389, 12.865], [0.365, 2.595, 12.908], [-3.901, 9.698, 12.946], [-1.0, 4.951, 12.988], [-5.19, 12.055, 12.987], [-3.78, 14.231, 15.098], [-3.177, 10.625, 15.682], [-0.419, 14.215, 15.074], [-7.122, 14.754, 15.581], [-2.488, 17.558, 15.533], [-9.361, 17.537, 15.524], [-10.222, 13.966, 15.274], [-5.703, 17.9, 14.772], [-12.464, 17.011, 15.234], [-9.516, 20.912, 15.364], [-1.728, 15.57, 18.189], [-1.901, 12.239, 18.2], [-2.402, 8.578, 18.147], [-4.9, 16.039, 17.823], [-5.111, 12.652, 17.642], [-7.638, 19.485, 18.065], [-8.107, 15.856, 18.407], [-8.311, 12.26, 18.005], [-10.98, 19.258, 18.103], [-11.374, 15.824, 18.044], [-3.344, 14.024, 20.816], [-3.673, 10.472, 20.816], [-0.102, 14.024, 20.816], [-6.586, 14.024, 20.816], [-3.014, 17.577, 20.816], [-9.499, 17.577, 20.816], [-9.828, 14.024, 20.816], [-6.257, 17.577, 20.816], [-12.741, 17.577, 20.816], [-9.17, 21.129, 20.816], [-1.558, 15.801, 23.293], [-1.887, 12.248, 23.293], [-2.216, 8.696, 23.293], [-4.8, 15.801, 23.293], [-5.129, 12.248, 23.293], [-7.713, 19.353, 23.293], [-8.042, 15.801, 23.293], [-8.372, 12.248, 23.293], [-10.955, 19.353, 23.293], [-11.284, 15.801, 23.293]]}, "work_of_adhesion_is_capped": "The calculated work to part is larger than the metal's own work of cohesion, so the work of adhesion is the latter. The work to part is the interface's, and a margin of under about 0.1 J/m² doesn't settle which would break first.", "notes_on_the_results": {"warnings": ["The first layer's atoms have moved sideways against one another by 0.5 Å in rms, so that layer has turned or rearranged under the rest of the film, and the results are for that structure. In PET-MAD this placing takes 1.10 J/m² to part, against a median of 1.09 for all 16."]}, "run_times": ["search of a film's placings with PET-MAD (112 atoms): 108 s on 16 vCPUs (AMD EPYC).", "r²SCAN+rVV10 relaxation of a slab, 5 runs (40 to 112 atoms): 50 to 281 s each on 16 vCPUs (AMD EPYC)."]}